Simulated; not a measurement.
{"formula": "Rb2PaSnTe4", "space_group": "P2/m", "property": "Bader charges", "method": {"name": "r²SCAN+rVV10, with Bader's analysis of the density", "program": "our DFT code", "known_error": "In our tests on over 100 crystals, our DFT code's and VASP's mean charges of an element differed by 0.01 e in the median, and by about 0.3 e at most, in perchlorates, where our DFT code's match a calculation with all the electrons."}, "notes": ["Sites are numbered by element in the order of the structure's list, and are given only where an element's atoms differ by 0.05 e or more.", "A Bader charge is not an oxidation state: in a salt it's usually smaller, and in an alloy it also counts how the atoms share the space.", "Our own script averages the atoms' charges, and gives any maximum of the density on a bond between two like atoms of a non-metal or metalloid to those atoms.", "The values leave out spin–orbit coupling.", "The remaining notes are on the crystal's structure and ground state.", "Few compounds of Pa have been made, so a missing competing phase is likelier than usual.", "A partly filled 5f shell has several states in r²SCAN, and a calculation can end in one that is up to 0.1 eV per atom above the lowest, with another gap and another ranking of the magnetic orders.", "With spin–orbit coupling a gap in r²SCAN+rVV10 is usually too narrow, so it needn't be nearer the real one than the gap without.", "r²SCAN+rVV10 can choose the wrong magnetic order, or give one to a crystal that really has none."], "caution": "The crystal's structure or ground state is in some doubt; see the notes after the results.", "structure": {"cell": {"a": 8.071, "b": 4.546, "c": 8.708, "beta": 106.74}, "sites": [["Rb", "1a", 0, 0, 0], ["Rb", "1e", 0.5, 0.5, 0], ["Pa", "1f", 0, 0.5, 0.5], ["Sn", "1g", 0.5, 0, 0.5], ["Te", "2m", 0.229, 0, 0.7025], ["Te", "2n", 0.2542, 0.5, 0.2985]], "relaxed_in": "r²SCAN+rVV10", "starting_structure": "a calculated one from the Alexandria database"}, "values": {"mean_charges_e": {"Rb": 0.78, "Pa": 1.89, "Sn": 0.78, "Te": -1.06}, "charges_of_unlike_sites_e": {"Te1": -1.09, "Te2": -1.02}, "mean_basin_volumes_Å3": {"Rb": 30.2, "Pa": 23.9, "Sn": 26.1, "Te": 48.9}}, "ground_state": {"method": "r²SCAN+rVV10", "program": "our DFT code", "energy_above_hull_meV_per_atom": 11, "magnetic_order": "ferromagnetic", "kind_of_order_is_decided_in_this_method": false}, "notes_on_the_results": {"notes": ["The remaining notes are on the crystal's structure and ground state.", "The ground state's moments on protactinium are the spins alone, without the orbital moments that spin–orbit coupling brings. The real moments on protactinium, and their order, may be quite different, or they may vanish.", "The magnetic order is undecided, since the lowest states are too close to rank with confidence.", "The gap depends on the order: in r²SCAN+rVV10 and on the same k-points, another state, with opposed spins and no net moment, has a gap that is 0.08 eV wider.", "In r²SCAN+rVV10, a gap as narrow as this crystal's is often half the real one, or less."]}, "run_times": {"this_property": ["Our DFT code, r²SCAN+rVV10 single point with Bader charges (8 atoms, 128 k-points, spin-polarised): 80 s on 16 vCPUs (Intel Xeon)."]}}